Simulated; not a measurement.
{"material": "amorphous SiO₂/largely crystalline HfO₂ with an oxide layer of Nb", "family": "dipole layers between amorphous silica and largely crystalline hafnia", "design": {"dopant": "Nb", "codopant": null, "share": 50}, "added_cations_1e14_per_cm2": {"Nb": 7.26}, "method": "Learned potentials made this structure. NEP89 quenched the two films, and PET-MAD relaxed them, and then, with every mass set to 25 u, melted the middle of the stack at 5000 K, held it at 3200 K for 4.5 ps, cooled it to 1400 K in 9 ps and then to 100 K, and relaxed it. r²SCAN at 500 eV (PAW, Γ point, dipole correction) then relaxed it for up to 12 steps, towards 0.12 eV/Å. Atoms tagged 0 stayed where the potentials put them, and those tagged 2 moved as one body. The undoped stacks' and crystalline oxides' values were calculated beforehand in the DFT code, with the same PAW files. A threshold shift is the vacuum step of a blank, which is the same stack with a layer of HfO₂, less this stack's.", "check_against_measurements": "This method missed its check: for six elements, differences between mean shifts were 0.32 V off, where 0.25 was allowed and predicting no change gives 0.44. That supports a large change's direction, and not its size. The other quantities are unchecked. No measured shift was compared for Nb.", "limits": "There is no silicon channel, gate metal or fixed charge, and the layer was put at the interface by hand. The potentials have no explicit long-range electrostatics. PET-MAD's energies favour large dipoles more than r²SCAN's do, so it probably exaggerates differences between layers. The slab's free faces can set its gap. The melt's height is fixed by an assumed volume for each oxide, which the added thickness mostly repeats.", "note": "This is one small glass. Its step scatters from glass to glass by 0.6 to 1.2 V, depending on the layer, so only the mean of many is a prediction. A state's shares are as the DFT code divides it among the atoms, and another division would give other shares.", "zero_of_the_shifts": "The blank only adds HfO₂ to HfO₂, which should shift nothing, yet its vacuum step lies 0.26 ± 0.05 V from that of the stack with no layer, for an unknown cause. So the zero of these shifts is unsure by about that much, and those from the blank were mostly more negative than the measured ones. This layer's mean shift is negative from the blank and positive from the stack with no layer, so the calculation doesn't show which way it moves a threshold.", "threshold_shift_of_all_cells_V": {"mean": -0.194, "standard_error": 0.054, "cells": 128, "mean_from_the_stack_with_no_layer": 0.071}, "r2SCAN": {"vacuum_step_hafnia_less_silica_eV": -1.005, "slab_gap_eV": 3.422, "highest_filled_state_shares": {"Si": 0.0, "O": 0.95, "Hf": 0.03, "Nb": 0.02}, "lowest_empty_state_shares": {"Si": 0.0, "O": 0.3, "Hf": 0.03, "Nb": 0.66}, "threshold_shift_V": -0.535, "largest_force_left_eV_per_angstrom": 0.106, "dopants": {"Nb": {"effective_coordination_number": 5.19, "oxygen_bond_angstrom": 1.953, "share_of_its_oxygens_on_Si": 0.12, "share_of_its_oxygens_on_Hf": 0.68}}, "Si_O_Si_bridges": 46, "oxygens_on_one_Si": 4, "O_O_bonds": 0}, "structure_from_the_learned_potentials": {"cell_angstrom": [10.5, 10.5, 30.0], "elements": "Si O Si O O O O Si Si Si O Si Si O O O O O Si O O O Si Si O O Si O O Si Si O Si O O O O O Si O O Si O O O O O Si Si O O O O Si Si O O O O O O Si Si O O O O Si O Si O O O Hf Hf O Hf Hf O Hf Hf O O O O O O O O O Hf Hf Hf O O O O O O O Hf Hf Hf Hf O O O O Hf O O O Hf O O Hf O O O O O Hf O O O O O Hf O O O O Hf O Hf Hf Hf Hf O O O O O Hf O Nb O O O Nb O O O O O O O O O O Nb O O O O O Nb Nb Nb O Nb Nb", "tags": "1111100100001101100111010101011000010011100001010010110000011100101110112221112112112111112221111212111212121111121222121121221211121111121112211111111111111111111111111111", "positions_angstrom": [[6.348, 6.742, 9.618], [10.131, 9.58, 12.612], [1.723, 4.361, 10.527], [3.564, 1.56, 11.83], [7.135, 0.369, 9.632], [4.228, 0.771, 5.967], [3.615, 0.023, 8.322], [10.167, 6.331, 10.085], [8.544, 1.323, 6.083], [1.654, 8.799, 6.587], [7.317, 7.693, 6.064], [6.32, 3.353, 6.119], [7.792, 4.514, 10.913], [7.293, 3.31, 9.953], [10.498, 6.438, 8.508], [9.112, 5.131, 10.258], [9.694, 7.737, 10.737], [3.289, 8.769, 6.418], [4.272, 9.977, 6.937], [6.713, 8.272, 9.832], [2.746, 3.878, 15.199], [9.192, 3.846, 14.713], [1.027, 1.058, 5.798], [5.941, 3.084, 9.109], [3.034, 5.487, 7.984], [4.961, 2.021, 9.781], [7.544, 6.204, 6.707], [7.924, 8.754, 16.591], [8.376, 9.32, 7.947], [4.949, 1.191, 11.144], [8.582, 2.879, 13.556], [3.107, 3.1, 7.093], [0.102, 6.146, 6.929], [7.594, 2.522, 5.534], [7.888, 10.376, 5.667], [9.517, 1.687, 13.031], [9.104, 5.886, 6.4], [1.35, 9.315, 8.129], [2.009, 1.575, 11.455], [9.612, 10.306, 10.028], [0.947, 5.734, 10.884], [2.081, 4.222, 7.628], [1.308, 1.248, 7.404], [0.946, 4.78, 6.621], [2.177, 1.953, 5.02], [1.44, 3.096, 11.482], [8.712, 1.345, 7.728], [6.643, 9.648, 10.606], [7.343, 9.203, 6.667], [6.665, 4.953, 6.127], [6.096, 1.671, 12.176], [1.139, 9.95, 5.54], [5.151, 10.08, 11.027], [4.001, 5.452, 9.273], [8.544, 0.18, 8.851], [5.803, 9.532, 7.059], [6.145, 2.661, 7.598], [0.892, 7.412, 6.279], [7.179, 6.339, 8.286], [8.09, 3.869, 12.365], [1.385, 3.795, 9.031], [0.012, 0.451, 13.385], [2.012, 0.276, 8.515], [4.918, 3.121, 5.282], [3.276, 4.821, 10.57], [10.025, 1.533, 5.438], [1.78, 0.839, 10.015], [9.333, 9.229, 11.266], [5.243, 4.506, 8.952], [3.613, 2.255, 5.793], [4.723, 6.864, 9.499], [7.782, 9.445, 11.74], [2.03, 9.626, 23.131], [9.036, 7.954, 24.261], [0.297, 5.518, 22.653], [0.418, 3.396, 17.863], [9.05, 2.642, 22.068], [3.902, 5.299, 18.856], [9.046, 4.528, 23.158], [4.03, 0.092, 16.129], [5.508, 7.894, 20.562], [7.287, 6.709, 24.389], [7.231, 8.897, 21.08], [7.276, 1.061, 21.844], [5.535, 1.562, 23.835], [10.255, 1.037, 17.866], [9.022, 9.796, 19.577], [8.564, 7.259, 18.729], [0.651, 7.077, 15.775], [7.474, 3.757, 17.242], [3.778, 0.227, 23.668], [7.279, 0.226, 23.68], [5.534, 7.963, 24.254], [0.059, 6.319, 20.679], [3.801, 3.614, 21.583], [5.764, 4.155, 19.19], [1.952, 1.657, 20.204], [3.789, 9.149, 24.971], [5.093, 8.855, 16.318], [9.037, 1.558, 23.851], [0.298, 0.3, 19.888], [2.21, 3.221, 16.982], [3.556, 0.464, 19.817], [3.797, 5.521, 22.651], [4.005, 6.339, 20.725], [2.036, 1.562, 23.833], [7.306, 6.239, 20.723], [2.026, 7.056, 22.454], [8.988, 2.655, 18.238], [3.809, 1.058, 21.844], [0.561, 8.868, 20.644], [5.644, 6.801, 18.823], [2.058, 2.636, 22.051], [5.547, 4.535, 23.148], [9.033, 1.786, 20.064], [0.276, 0.224, 23.678], [5.528, 7.055, 22.449], [3.787, 6.707, 24.392], [3.592, 3.139, 18.419], [0.282, 9.144, 24.98], [2.337, 1.302, 16.295], [7.32, 0.261, 19.971], [7.276, 9.147, 24.98], [4.593, 0.403, 14.256], [2.046, 4.532, 23.15], [0.287, 6.704, 24.398], [7.285, 3.57, 21.657], [7.302, 5.519, 22.651], [0.3, 3.595, 21.617], [5.453, 1.62, 20.02], [7.374, 2.162, 14.397], [5.536, 9.627, 23.119], [7.373, 5.434, 18.798], [3.725, 9.013, 20.479], [0.331, 5.244, 18.847], [9.062, 7.96, 20.573], [5.529, 2.613, 22.024], [2.033, 7.958, 24.26], [6.361, 5.083, 14.731], [8.999, 4.323, 19.422], [0.173, 1.004, 21.851], [9.04, 7.051, 22.453], [9.03, 9.622, 23.134], [2.025, 7.456, 20.238], [2.093, 5.258, 19.859], [4.334, 4.884, 15.145], [5.2, 2.09, 16.115], [6.129, 9.338, 18.932], [2.214, 5.255, 17.365], [5.57, 2.528, 18.013], [9.448, 5.459, 17.151], [4.476, 0.723, 17.996], [0.144, 0.258, 14.977], [6.743, 5.772, 10.879], [7.024, 6.35, 16.937], [1.424, 0.822, 12.732], [2.444, 9.184, 16.241], [3.188, 7.309, 18.406], [3.503, 6.588, 15.292], [8.725, 6.713, 15.063], [5.547, 1.992, 13.984], [1.862, 10.228, 18.631], [4.685, 3.573, 13.654], [0.739, 7.155, 18.3], [4.794, 4.691, 16.895], [10.3, 9.059, 17.074], [9.413, 7.393, 16.785], [6.384, 8.193, 17.408], [7.983, 5.088, 15.589], [7.224, 1.447, 18.195], [0.871, 10.47, 16.747], [2.24, 7.217, 16.666]]}, "structure_after_r2SCAN": {"cell_angstrom": [10.5, 10.5, 30.0], "elements": "Si O Si O O O O Si Si Si O Si Si O O O O O Si O O O Si Si O O Si O O Si Si O Si O O O O O Si O O Si O O O O O Si Si O O O O Si Si O O O O O O Si Si O O O O Si O Si O O O Hf Hf O Hf Hf O Hf Hf O O O O O O O O O Hf Hf Hf O O O O O O O Hf Hf Hf Hf O O O O Hf O O O Hf O O Hf O O O O O Hf O O O O O Hf O O O O Hf O Hf Hf Hf Hf O O O O O Hf O Nb O O O Nb O O O O O O O O O O Nb O O O O O Nb Nb Nb O Nb Nb", "tags": "1111100100001101100111010101011000010011100001010010110000011100101110112221112112112111112221111212111212121111121222121121221211121111121112211111111111111111111111111111", "positions_angstrom": [[6.32, 6.789, 9.591], [10.0, 9.701, 12.685], [1.706, 4.392, 10.513], [3.483, 1.617, 11.83], [7.128, 0.397, 9.614], [4.228, 0.771, 5.967], [3.615, 0.023, 8.322], [10.168, 6.383, 10.093], [8.544, 1.323, 6.083], [1.654, 8.799, 6.587], [7.317, 7.693, 6.064], [6.32, 3.353, 6.119], [7.761, 4.593, 10.925], [7.289, 3.373, 9.967], [10.498, 6.438, 8.508], [9.101, 5.202, 10.302], [9.722, 7.795, 10.764], [3.289, 8.769, 6.418], [4.272, 9.977, 6.937], [6.627, 8.335, 9.776], [2.623, 4.198, 15.284], [9.062, 4.104, 14.771], [1.027, 1.058, 5.798], [5.949, 3.102, 9.112], [3.034, 5.487, 7.984], [4.965, 2.06, 9.814], [7.544, 6.204, 6.707], [7.759, 9.073, 16.662], [8.376, 9.32, 7.947], [4.907, 1.279, 11.211], [8.472, 3.071, 13.652], [3.107, 3.1, 7.093], [0.102, 6.146, 6.929], [7.594, 2.522, 5.534], [7.888, 10.376, 5.667], [9.399, 1.853, 13.145], [9.104, 5.886, 6.4], [1.35, 9.315, 8.129], [1.933, 1.618, 11.44], [9.595, 10.34, 10.052], [0.962, 5.783, 10.863], [2.081, 4.222, 7.628], [1.308, 1.248, 7.404], [0.946, 4.78, 6.621], [2.177, 1.953, 5.02], [1.376, 3.144, 11.466], [8.712, 1.345, 7.728], [6.603, 9.694, 10.589], [7.343, 9.203, 6.667], [6.665, 4.953, 6.127], [5.986, 1.849, 12.268], [1.139, 9.95, 5.54], [5.156, 10.177, 11.096], [3.998, 5.451, 9.268], [8.544, 0.18, 8.851], [5.803, 9.532, 7.059], [6.145, 2.661, 7.598], [0.892, 7.412, 6.279], [7.179, 6.339, 8.286], [8.0, 4.002, 12.406], [1.376, 3.806, 9.025], [-0.105, 0.594, 13.426], [2.012, 0.276, 8.515], [4.918, 3.121, 5.282], [3.272, 4.816, 10.563], [10.025, 1.533, 5.438], [1.754, 0.854, 10.006], [9.3, 9.278, 11.299], [5.242, 4.519, 8.936], [3.613, 2.255, 5.793], [4.694, 6.873, 9.476], [7.731, 9.432, 11.714], [1.844, 9.951, 23.222], [8.85, 8.28, 24.352], [0.111, 5.843, 22.744], [0.266, 3.708, 17.968], [8.863, 2.969, 22.167], [3.727, 5.617, 18.948], [8.86, 4.854, 23.25], [3.845, 0.416, 16.226], [5.345, 8.206, 20.646], [7.101, 7.035, 24.48], [7.051, 9.231, 21.186], [7.096, 1.398, 21.938], [5.348, 1.888, 23.927], [10.06, 1.346, 17.932], [8.84, 10.132, 19.694], [8.396, 7.593, 18.817], [0.482, 7.42, 15.874], [7.327, 4.088, 17.314], [3.591, 0.552, 23.759], [7.092, 0.552, 23.771], [5.348, 8.288, 24.346], [-0.116, 6.655, 20.765], [3.616, 3.944, 21.683], [5.594, 4.474, 19.264], [1.769, 1.985, 20.305], [3.603, 9.474, 25.062], [4.943, 9.2, 16.403], [8.851, 1.884, 23.942], [0.115, 0.633, 19.987], [2.046, 3.556, 17.061], [3.38, 0.802, 19.91], [3.611, 5.847, 22.742], [3.845, 6.666, 20.806], [1.85, 1.888, 23.924], [7.106, 6.572, 20.806], [1.839, 7.381, 22.546], [8.83, 2.982, 18.335], [3.622, 1.386, 21.936], [0.39, 9.201, 20.731], [5.476, 7.124, 18.887], [1.871, 2.963, 22.151], [5.361, 4.86, 23.239], [8.859, 2.118, 20.153], [0.09, 0.55, 23.77], [5.341, 7.38, 22.54], [3.6, 7.033, 24.483], [3.421, 3.449, 18.498], [0.096, 9.47, 25.071], [2.15, 1.627, 16.4], [7.134, 0.588, 20.071], [7.09, 9.473, 25.071], [4.405, 0.726, 14.356], [1.86, 4.858, 23.241], [0.101, 7.029, 24.489], [7.1, 3.907, 21.751], [7.116, 5.844, 22.742], [0.114, 3.924, 21.719], [5.267, 1.948, 20.116], [7.235, 2.415, 14.493], [5.35, 9.953, 23.21], [7.197, 5.76, 18.878], [3.556, 9.344, 20.562], [0.174, 5.566, 18.941], [8.888, 8.296, 20.668], [5.347, 2.943, 22.125], [1.847, 8.283, 24.351], [6.232, 5.35, 14.81], [8.833, 4.66, 19.496], [-0.017, 1.333, 21.944], [8.854, 7.377, 22.544], [8.844, 9.947, 23.225], [1.857, 7.783, 20.337], [1.925, 5.581, 19.973], [4.196, 5.208, 15.207], [5.051, 2.436, 16.192], [5.968, 9.657, 19.018], [2.037, 5.57, 17.477], [5.403, 2.852, 18.082], [9.307, 5.781, 17.225], [4.316, 1.05, 18.082], [0.07, 0.441, 15.02], [6.712, 5.845, 10.868], [6.897, 6.67, 17.009], [1.292, 0.907, 12.71], [2.292, 9.5, 16.366], [3.021, 7.63, 18.492], [3.339, 6.89, 15.393], [8.578, 6.995, 15.136], [5.401, 2.275, 14.046], [1.69, 10.572, 18.722], [4.538, 3.849, 13.72], [0.585, 7.468, 18.391], [4.622, 5.03, 16.969], [10.128, 9.365, 17.202], [9.239, 7.706, 16.869], [6.222, 8.516, 17.489], [7.853, 5.366, 15.655], [7.044, 1.787, 18.299], [0.708, 10.769, 16.845], [2.078, 7.522, 16.76]]}, "run_times": ["melt and quench of 2 cells with the learned potential PET-MAD, 64 runs (172 atoms): 2,460 to 5,323 s each on 4 vCPUs (AMD EPYC, Intel Xeon).", "r²SCAN relaxation, 128 runs (172 atoms): 103 to 619 s each on 16 vCPUs (AMD EPYC, Intel Xeon).", "HSE06 single point, 4 runs (172 atoms): 422 to 573 s each on 16 vCPUs (AMD EPYC)."]}